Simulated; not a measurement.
{"formula": "TaMn3Rh4", "space_group": "P4/mmm", "property": "plasma frequency and Fermi velocity", "method": {"name": "r²SCAN", "program": "The DFT code and BoltzTraP2 26.3.1", "known_error": "In our tests on 28 metals, its plasma frequencies missed the measured ones by 13% in the median and were mostly too high, most of all in the magnets Fe and FeSn, at 1.7 and 2.6 times the measured."}, "notes": ["BoltzTraP2 interpolated the bands from 168 irreducible k-points. The sums over the Fermi surface are at 300 K, without spin–orbit coupling. The plasma frequency is Drude's, unscreened. All electrons are taken to have one mean free path λ, which isn't calculated. Correlations that make electrons heavier are left out.", "These are the figures of the magnetic order that is given, and can change much with that order.", "The remaining notes are on the crystal's structure and ground state.", "r²SCAN can give a metal moments that are too large, or that the real one lacks, and can choose the wrong order.", "r²SCAN's large moments on Mn made several metals' volumes over 5% too large in our tests."], "values": {"plasma_frequency_eV": 2.72, "rms_fermi_velocity_1e5_m_per_s": 4.52, "resistivity_times_mean_free_path_1e-16_ohm_m2": 32.1, "lowest_plasma_frequency_eV": 2.03, "highest_plasma_frequency_eV": 3.01, "resistivity_times_mean_free_path_along_best_axis_1e-16_ohm_m2": 26.9, "resistivity_times_mean_free_path_along_worst_axis_1e-16_ohm_m2": 52.1, "spin_polarisation_of_current_percent": 44}, "structure": {"cell": {"a": 4.35, "c": 6.162}, "sites": [["Ta", "1a", 0, 0, 0], ["Mn", "1b", 0, 0, 0.5], ["Mn", "1c", 0.5, 0.5, 0], ["Mn", "1d", 0.5, 0.5, 0.5], ["Rh", "4i", 0, 0.5, 0.2482]], "relaxed_in": "r²SCAN", "starting_structure": "a calculated one from the Alexandria database"}, "ground_state": {"method": "r²SCAN", "program": "dft", "energy_above_hull_meV_per_atom": 0, "magnetic_order": "ferromagnetic"}, "notes_on_the_results": {"notes": ["The plasma frequency is 3.01 eV in the ab plane and 2.03 along c, with a root mean square of 2.72.", "The resistivity times λ is 26.9 × 10⁻¹⁶ Ω m² in the ab plane and 52.1 along c, with a harmonic mean of 32.1.", "The mean plasma frequency is 2.31 eV for the majority spin and 1.44 eV for the minority spin, which add in squares. In these sums the two spins have 0.15 and 0.05 states per eV and atom, with root-mean-square velocities of 4.40 and 4.87 × 10⁵ m/s. With one relaxation time, the current's spin polarisation is 44%, in favour of the majority spin."]}, "run_times": {"this_property": ["r²SCAN single point with band energies, 3 runs (8 atoms, 720 k-points, spin-polarised): from 12 s (bands at 75 k-points) to 23 s (bands at 320 k-points) on 16 vCPUs (AMD EPYC), summing to 50 s.", "BoltzTraP2, band interpolation and Boltzmann transport, 2 runs (8 atoms, 12 bands): 9 s (75 irreducible k-points) and 10 s (168 irreducible k-points) on 4 vCPUs (AMD EPYC).", "Together these used 15 vCPU-minutes."]}}